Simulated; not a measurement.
{"formula": "La2Ti2O7", "space_group": "Cmc2_1", "property": "relaxed structure and formation energy", "method": {"name": "r²SCAN", "program": "dft", "known_error": "On oxides and halides in our tests, it missed measured formation enthalpies by 0.07 eV per atom and volumes by 1% on average. Its competing phases and elements may have used one too. Put on one zero, their energies agreed within 0.13 meV per atom in nine of ten, but about one magnetic run in fifty ended in another state."}, "notes": ["A learned potential took the relaxation's first steps, and DFT finished it. No distortion of lower symmetry was looked for, except any that an order of spins or orbitals brings, so the crystal may be unstable against one.", "The hull is built from a list of measured and predicted phases of these elements, in the same method. Most of those were relaxed by a learned potential and then loosely by DFT, which in a few left the potential's cell as it was.", "In our tests the cohesive energies of 22 transition metals missed by 0.4 eV per atom on average, and a compound carries its elements' errors in proportion.", "A label such as La1 counts that element's sites, in the structure's order.", "The formation energy is relative to double hcp La, ω-Ti (lower in r²SCAN than its usual form) and O₂ molecules.", "A real form can lie above another if it is made at high pressure or temperature. DFT can also misrank two forms, as r²SCAN puts rutile above anatase, and hcp Co above bcc.", "In a wide-gap oxide of Ti, V, Nb, Ta, Mo or W, the gap in r²SCAN is typically 0 to 15% below the measured edge of absorption, by our tests."], "values": {"formation_energy_eV_per_atom": -3.633, "energy_above_hull_meV_per_atom": 7, "cohesive_energy_eV_per_atom": 7.01, "band_gap_eV": 3.29, "gap_is_direct": false, "least_direct_gap_eV": 3.43, "density_g_per_cm3": 5.78, "volume_Å3_per_atom": 12.69, "magnetic_order": "none", "dimensions_of_bonding": 3, "is_polar": true, "nearest_neighbours_Å": {"Ti–O": 1.78, "La–O": 2.42}, "neighbours": {"La1": "12 O at 2.43 to 3.09 Å [distorted LaO₁₂ cuboctahedron]", "La2": "9 O at 2.42 to 2.99 Å [1 more O at 3.48 Å]", "Ti1 and Ti2": "6 O (5 at 1.78 to 1.98 and 1 at 2.28 to 2.29 Å) [TiO₆ octahedron, uneven bonds, angles 78 to 102°]", "O1": "2 Ti at 1.98 Å (161° apart) and 3 La (1 at 2.62, 1 at 2.64 and 1 at 2.94 Å)", "O2 and O6": "2 Ti at 1.96 to 1.98 Å (138 to 161° apart) and 2 La at 2.43 to 2.64 Å", "O3 and O4": "1 Ti at 1.79 to 1.88 Å and 3 La at 2.42 to 2.74 Å", "O5": "2 Ti at 1.78 and 2.29 Å (157° apart) and 4 La (2 at 2.99 and 2 at 3.09 Å)", "O7": "2 Ti at 1.93 and 2.28 Å (167° apart) and 4 La (2 at 2.59 and 2 at 2.94 Å)"}, "shortest_distances_of_other_pairs_Å": {"La–Ti": 3.37, "Ti–Ti": 3.67, "La–La": 3.87}, "lowest_mixture_of_other_formulas": [{"formula": "La4Ti3O12", "space_group": "R-3", "share_of_atoms": 0.691, "formation_energy_eV_per_atom": -3.647, "structure_is_from": "the Materials Project"}, {"formula": "La2Ti4O11", "space_group": "C2/c", "share_of_atoms": 0.309, "formation_energy_eV_per_atom": -3.536, "structure_is_by_analogy": true}], "energy_above_that_mixture_meV_per_atom": -20}, "measured": ["Measured at 1173 K: a = 3.954 Å, b = 25.952 Å and c = 5.607 Å (Ishizawa et al., Acta Crystallographica, Section B, 1982; COD 2108044). That crystal was hot, and may have another form when cold. The relaxed one has no thermal expansion. The relaxed volume is 3.0% smaller. In the measured cell, the relaxed fractional coordinates put every atom within 0.18 Å of its measured place.", "Measured on La2Ti2O7 (monoclinic perovskite, P21): band gap 3.8 eV.", "Measured on La2Ti2O7 (P21): density 5.6 g/cm³.", "Measured on La2Ti2O7 (monoclinic layered perovskite, P21): density 5.78 g/cm³ (theoretical density from unit cell).", "Measured on La2Ti2O7 (P21): optical gap 4.0 eV.", "Measured on La2Ti2O7 (P21): volume 12.65 Å³/atom (diffraction)."], "structure": {"cell": {"a": 3.908, "b": 25.593, "c": 5.582}, "sites": [["La", "4a", 0, 0.0525, 0], ["La", "4a", 0, 0.2022, 0.417], ["Ti", "4a", 0, 0.337, 0.4581], ["Ti", "4a", 0, 0.4392, 0.9973], ["O", "4a", 0, 0.0497, 0.5272], ["O", "4a", 0, 0.1535, 1], ["O", "4a", 0, 0.2805, 0.6734], ["O", "4a", 0, 0.2976, 0.1935], ["O", "4a", 0, 0.383, 0.8091], ["O", "4a", 0, 0.4077, 0.3168], ["O", "4a", 0, 0.4889, 0.7371]], "relaxed_in": "r²SCAN", "before_relaxation": {"source": "a calculated one from the Materials Project", "space_group": "Cmc2_1", "cell": {"a": 3.914, "b": 25.597, "c": 5.57}, "sites": [["La", "4a", 0, 0.0528, 0], ["La", "4a", 0, 0.2024, 0.4177], ["Ti", "4a", 0, 0.3373, 0.459], ["Ti", "4a", 0, 0.4397, 0.9965], ["O", "4a", 0, 0.0493, 0.5241], ["O", "4a", 0, 0.1534, 0.9987], ["O", "4a", 0, 0.2804, 0.674], ["O", "4a", 0, 0.2976, 0.1919], ["O", "4a", 0, 0.3831, 0.806], ["O", "4a", 0, 0.4079, 0.3151], ["O", "4a", 0, 0.489, 0.7317]]}}, "notes_on_the_results": {"notes": ["Through its 12 O, La1 shares faces with 5 La and 8 Ti, and corners with 8 La. Through its 9 O, La2 shares faces with 3 La and 2 Ti, edges with 4 La and 1 Ti, and corners with 2 La and 4 Ti. Through its 6 O, Ti1 shares faces with 4 La, an edge with 1 La, and corners with 2 La and 4 Ti (Ti–O–Ti 138 to 161°). Through its 6 O, Ti2 shares faces with 6 La, and corners with 2 La and 6 Ti (Ti–O–Ti 138 to 167°).", "The crystal lies 7 meV per atom above another structure of this formula, a measured one (COD 1001022) in space group P2_1. That structure has a formation energy of −3.639 eV per atom and 12.7 Å³ per atom, and is listed with 44 atoms in its primitive cell. On its own mesh of k-points, that structure's gap is 3.3 eV in r²SCAN.", "The relaxed crystal is itself among the listed phases, one from the Materials Project, and the Materials Project or the COD lists a sample in its space group.", "No moments survive from a start with parallel spins.", "The band gap is indirect, from a point near k = (0.5, 0, 0.33) to Γ. The least direct gap lies at a point near k = (0, 0.33, 0). Here k is in the reciprocal axes of the conventional cell."]}, "run_times": {"relaxation_and_ground_state": ["r²SCAN single point (22 atoms, 40 k-points, spin-polarised): 29 s on 4 vCPUs (AMD EPYC).", "r²SCAN single point (22 atoms, 160 k-points): 18 s on 16 vCPUs (AMD EPYC).", "r²SCAN relaxation (22 atoms, 40 k-points, 7 steps): 9 s on 16 vCPUs (AMD EPYC).", "r²SCAN single point with band energies (22 atoms, 40 k-points, bands at 63 k-points): 17 s on 16 vCPUs (AMD EPYC).", "r²SCAN single point with band energies, 2 runs (22 atoms, 40 k-points): 22 s (bands at 8 k-points) and 30 s (bands at 27 k-points) on 4 vCPUs (AMD EPYC).", "Together these used 17 vCPU-minutes."]}}